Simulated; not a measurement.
{"formula": "Ba3CaSn2", "space_group": "Ibam", "property": "refractive index and optical absorption", "method": {"name": "r²SCAN by independent particles, moved to HSE06's gap, without excitons, local fields, phonons or spin–orbit coupling", "program": "dft", "known_error": "In our tests on 54 crystals with direct gaps over 1.2 eV, it missed the refractive index measured below the gap by 3% on average, while Abbe numbers were about a quarter too high, and absorption near the edge was often only half the measured."}, "caution": "Some of these results are doubtful; see the notes after them.", "structure": {"cell": {"a": 7.947, "b": 17.17, "c": 7.553}, "sites": [["Ba", "4a", 0, 0, 0.25], ["Ba", "8j", 0.2141, 0.3167, 0], ["Ca", "4b", 0.5, 0, 0.25], ["Sn", "8j", 0.2264, 0.6164, 0]], "relaxed_in": "r²SCAN", "starting_structure": "a calculated one from the Alexandria database"}, "values": {"refractive_index_at_long_wavelengths": 3.81, "electronic_permittivity": 14.6, "refractive_index_at_589_nm": 4.08, "refractive_index_at_589_nm_by_polarisation": {"along a": 3.94, "along b": 4.53, "along c": 3.77}, "birefringence_at_long_wavelengths": 0.184, "birefringence_at_589_nm": 0.754, "abbe_number": null, "onset_of_direct_absorption_at_1_per_μm_eV": 0.5, "onset_above_band_gap_eV": 0.05, "onset_of_direct_absorption_at_10_per_μm_eV": 1.36, "direct_absorption_at_589_nm_per_μm": 62, "efficiency_of_an_ideal_solar_cell_0.5_μm_thick_by_direct_absorption_percent": 11.8}, "ground_state": {"method": "r²SCAN", "program": "dft", "energy_above_hull_meV_per_atom": 58, "magnetic_order": "none"}, "notes_on_the_results": {"notes": ["Every transition is moved up by 0.14 eV, which makes the least direct gap 0.45 eV, as in HSE06. That is also its band gap.", "The transition across r²SCAN's least direct gap, at Γ, is weak: its Kane energy 2|p|²/m is 0.73 eV, as a mean over polarisations (0.00 along a, 0.00 along b and 2.2 along c). The first transition at that point whose mean Kane energy is 1 eV or more lies 1.47 eV higher.", "Some polarisation reaches 1 per μm at 0.46 eV, and at 1.00 eV all of them do, a spread of 0.54 eV. By axis, it is first reached at 0.50 eV along a, 1.00 eV along b and 0.46 eV along c.", "Up to 7 eV, the mean ε₂, smoothed by 0.1 eV, has a peak of 22 at 2.1 eV.", "Light of 589 nm lies above the direct gap, so the index there is the real part of a complex one, which we haven't tested and which can change fast with the wavelength. The mean index doesn't rise from 656 nm to 486, where it is 4.42 and 2.87, so it has no Abbe number.", "Sunlight (AM1.5G) offers 66.8 mA/cm² above the band gap of 0.45 eV, of which a film 500 nm thick on a mirror, with no reflection at its front, absorbs 64.7. With only the radiative loss of a perfect absorber with that gap, a film's efficiency would be 11.8%.", "Spin–orbit coupling, which is left out, narrows the least direct gap by 0.07 eV, and may move the onsets by as much.", "The onsets share the error of HSE06's gap. In our tests on 27 semiconductors to which it gave under 1 eV, HSE06 missed the measured gap by 0.2 eV on average.", "The remaining notes are on the crystal's structure and ground state.", "In r²SCAN, a gap as narrow as this crystal's is often half the real one, or less."]}, "run_times": {"this_property": ["HSE06 single point with band energies (12 atoms, 32 k-points, bands at 2 k-points): 29 s on 32 vCPUs (AMD EPYC).", "r²SCAN single point with independent-particle optics, 2 runs (12 atoms, 64 k-points): 67 s (1 k-point for the optics, 58 empty bands) and 33 min (125 empty bands, k·p interpolation between the k-points) on 4 vCPUs (AMD EPYC).", "Together these used 2.5 vCPU-hours."]}}